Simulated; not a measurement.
{"formula": "Rb3Sc3TiS8", "space_group": "R-3m", "property": "Bader charges", "method": {"name": "r²SCAN+rVV10, with Bader's analysis of the density", "program": "our DFT code", "known_error": "In our tests on over 100 crystals, our DFT code's and VASP's mean charges of an element differed by 0.01 e in the median, and by about 0.3 e at most, in perchlorates, where our DFT code's match a calculation with all the electrons."}, "notes": ["Sites are numbered by element in the order of the structure's list, and are given only where an element's atoms differ by 0.05 e or more.", "A Bader charge is not an oxidation state: in a salt it's usually smaller, and in an alloy it also counts how the atoms share the space.", "Our own script averages the atoms' charges, and gives any maximum of the density on a bond between two like atoms of a non-metal or metalloid to those atoms.", "The remaining notes are on the crystal's structure and ground state.", "The gap in r²SCAN+rVV10 is typically 20 to 30% too narrow, by our tests."], "structure": {"cell": {"a": 7.441, "c": 23.119}, "sites": [["Rb", "9d", 0.5, 0, 0.5], ["Sc", "9e", 0.5, 0, 0], ["Ti", "3a", 0, 0, 0], ["S", "6c", 0, 0, 0.2721], ["S", "18h", 0.1599, 0.8401, 0.0596]], "relaxed_in": "r²SCAN+rVV10", "starting_structure": "a calculated one from the Alexandria database"}, "values": {"mean_charges_e": {"Rb": 0.81, "Sc": 1.88, "Ti": 1.92, "S": -1.25}, "charges_of_unlike_sites_e": {"S1": -1.32, "S2": -1.23}, "mean_basin_volumes_Å3": {"Rb": 26.4, "Sc": 10.1, "Ti": 9.1, "S": 30.0}}, "ground_state": {"method": "r²SCAN+rVV10", "program": "our DFT code", "energy_above_hull_meV_per_atom": 19, "magnetic_order": "none"}, "notes_on_the_results": {"notes": ["The basins leave out 3% of the cell, where the density is under 0.001 electrons per bohr³."]}, "run_times": {"this_property": ["Our DFT code, r²SCAN+rVV10 single point with Bader charges (15 atoms, 100 k-points): 40 s on 4 vCPUs (Intel Xeon)."]}}